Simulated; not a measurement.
{"formula": "TbIrIn", "space_group": "P-62m", "property": "electric field gradients and quadrupole couplings", "method": {"name": "r²SCAN", "program": "our DFT code", "known_error": "These runs use's own PAW data, which differ from the ground state's."}, "notes": ["The gradients are for atoms at rest. Vzz is the tensor's principal value of largest size. A coupling is the size of eQVzz/h, for the isotope's tabulated quadrupole moment Q (Stone, IAEA, INDC(NDS)-0833, 2021). A site's number counts its element's sites in the structure's order.", "Spin–orbit coupling is left out, which can move the gradients at and beside Ir and In. In our tests it moved some heavy elements' by next to nothing, and Bi's in Bi₂Se₃ by over half.", "In our tests on five metals of lanthanides with 4f in the core, each relaxed in both codes, our DFT code's and VASP's gradients at atoms other than the lanthanide and Pt differed by up to a quarter, and small ones and their asymmetries by more.", "Any hyperfine field from the 4f moments of Tb is left out.", "The remaining notes are on the crystal's structure and ground state.", "Tb is calculated as trivalent, with its 4f electrons held in the core, so their moment and levels are left out. Its PAW file is pslibrary's, regenerated with an added f projector that was set by agreement with VASP.", "The ground state's values with spin–orbit coupling are our DFT code's without it, plus the changes that VASP finds in r²SCAN, since our DFT code can't add it with our PAW files that hold 4f electrons in the core."], "caution": "Some of these results are doubtful; see the notes after them.", "structure": {"cell": {"a": 7.461, "c": 3.969}, "sites": [["Tb", "3f", 0.4071, 0, 0], ["Ir", "1a", 0, 0, 0], ["Ir", "2d", "1/3", "2/3", 0.5], ["In", "3g", 0.7448, 0, 0.5]], "relaxed_in": "r²SCAN", "starting_structure": "a calculated one from the Materials Project"}, "values": {"sites": {"Tb": {"Vzz_1e21_V_per_m2": null}, "Ir1": {"Vzz_1e21_V_per_m2": 16.8, "asymmetry": 0.0, "Vzz_axis": "along c", "isotope": "191Ir", "quadrupole_coupling_size_MHz": 331, "highest_NQR_line_MHz": 165}, "Ir2": {"Vzz_1e21_V_per_m2": 27.1, "asymmetry": 0.0, "Vzz_axis": "along c", "isotope": "191Ir", "quadrupole_coupling_size_MHz": 534, "highest_NQR_line_MHz": 267}, "In": {"Vzz_1e21_V_per_m2": 3.37, "asymmetry": 0.84, "isotope": "115In", "quadrupole_coupling_size_MHz": 62.9, "highest_NQR_line_MHz": 9.86}}}, "ground_state": {"method": "r²SCAN", "program": "our DFT code", "energy_above_hull_meV_per_atom": 0, "magnetic_order_without_4f_moments": "none"}, "notes_on_the_results": {"notes": ["In 10²¹ V/m², Vzz comes out as −5.37 (asymmetry 0.10) at Tb. That isn't given as a value, since the 4f electrons are frozen as a round shell, which leaves out their own gradient.", "By Löwdin's projections in our DFT code, Ir1's d orbitals hold 8.21 electrons, and dxy + dx²−y² − (dxz + dyz)/2 − dz² is +0.06, with z along the axis of Vzz; Ir2's d orbitals hold 8.23 electrons, and dxy + dx²−y² − (dxz + dyz)/2 − dz² is −0.05, with z along the axis of Vzz. These counts move charge from anions to cations, so they compare only between sites with like neighbours, and to about 0.03 electron. A positive imbalance makes Vzz more positive, but uneven p orbitals, which aren't counted, often outweigh it.", "The gradient at Ir1 and Ir2 is less sure than the known error says.", "At In, a coarser mesh of k-points may change the gradient by up to a quarter, or by 0.04 × 10²¹ V/m² where it is small.", "Where the asymmetry is near 1, Vzz's sign and axis say little."]}, "run_times": {"this_property": ["Our DFT code, r²SCAN single point with electric field gradients (9 atoms, 2,541 k-points): 3.0 min on 4 vCPUs (Intel Xeon).", "Our DFT code, r²SCAN single point with electric field gradients on a coarser k-mesh as a check (9 atoms, 1,296 k-points): 42 s on 4 vCPUs (Intel Xeon).", "Our DFT code, r²SCAN single point (9 atoms, 637 k-points): 33 s on 4 vCPUs (AMD EPYC).", "Together these used 17 vCPU-minutes."]}}